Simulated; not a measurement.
{"formula": "Ir2AgGa2", "space_group": "P4/mbm", "property": "relaxed structure and formation energy", "method": {"name": "r²SCAN", "program": "our DFT code", "known_error": "On alloys and other crystals with few anions or none in our tests, it missed measured formation enthalpies by 0.05 eV per atom and volumes by 1.5% on average. Its competing phases and elements may have used any of our builds. Put on one zero, their energies agreed within 0.13 meV per atom in nine of ten, but about one magnetic run in fifty ended in another state."}, "notes": ["A learned potential took the relaxation's first steps, and DFT finished it. No distortion of lower symmetry was looked for, except any that an order of spins or orbitals brings, so the crystal may be unstable against one.", "The values with spin–orbit coupling rest on a further run, with no atom moved. All the others leave it out. In our tests on six compounds, our DFT code and VASP differed by 0.01 eV per atom on average in the coupling's effect on the formation energy.", "The hull is built from a list of measured and predicted phases of these elements, in the same method. Most of those were relaxed by a learned potential and then loosely by DFT, which in a few left the potential's cell as it was.", "In our tests the cohesive energies of 22 transition metals missed by 0.4 eV per atom on average, and a compound carries its elements' errors in proportion.", "The states at the Fermi level are averaged over about 0.1 eV.", "The formation energy is relative to fcc Ir, fcc Ag and α-Ga.", "Our list of phases has no other structure of this formula, so none was compared."], "values": {"formation_energy_eV_per_atom": -0.271, "energy_above_hull_meV_per_atom": 82, "cohesive_energy_eV_per_atom": 4.83, "band_gap_eV": 0.0, "states_at_fermi_level_per_eV_per_atom": 0.39, "unenhanced_sommerfeld_coefficient_mJ_per_K2_per_mol_of_atoms": 0.92, "density_g_per_cm3": 13.76, "volume_Å3_per_atom": 15.25, "magnetic_order": "none", "formation_energy_with_spin_orbit_eV_per_atom": -0.253, "band_gap_with_spin_orbit_eV": 0.0, "states_at_fermi_level_with_spin_orbit_per_eV_per_atom": 0.39, "dimensions_of_bonding": 3, "is_polar": false, "nearest_neighbours_Å": {"Ir–Ga": 2.53, "Ir–Ag": 2.79}, "neighbours": {"Ir": "6 Ga (2 at 2.53 and 4 at 2.60 Å), 2 Ag at 2.79 Å and 3 Ir (2 at 2.90 and 1 at 2.94 Å)", "Ag": "4 Ir at 2.79 Å, 2 Ag at 2.90 Å and 8 Ga at 3.10 Å", "Ga": "6 Ir (2 at 2.53 and 4 at 2.60 Å), 2 Ga at 2.90 Å and 4 Ag at 3.10 Å"}, "lowest_mixture_of_other_formulas": [{"formula": "IrGa", "space_group": "C2/m", "share_of_atoms": 0.8, "formation_energy_eV_per_atom": -0.441, "structure_is_by_analogy": true}, {"formula": "Ag", "share_of_atoms": 0.2}], "energy_above_that_mixture_meV_per_atom": 82}, "structure": {"cell": {"a": 7.252, "c": 2.899}, "sites": [["Ir", "4g", 0.1431, 0.6431, 0], ["Ag", "2a", 0, 0, 0], ["Ga", "4h", 0.3458, 0.8458, 0.5]], "relaxed_in": "r²SCAN", "before_relaxation": {"source": "a calculated one from the Alexandria database", "space_group": "P4/mbm", "cell": {"a": 7.311, "c": 2.939}, "sites": [["Ir", "4g", 0.1429, 0.6429, 0], ["Ag", "2a", 0, 0, 0], ["Ga", "4h", 0.3455, 0.8455, 0.5]]}}, "notes_on_the_results": {"notes": ["The IrGa in the mixture lies 11 meV per atom below a measured form, which is in space group Pm-3m (COD 1523837).", "No lower state came from starting with parallel spins."]}, "run_times": {"relaxation_and_ground_state": ["The learned potential PET-MAD, first guess at the structure, which DFT may not use (10 atoms): 12 s on 4 vCPUs (Intel Xeon).", "Our DFT code, r²SCAN single point, 5 runs (10 atoms): from 11 s (216 k-points, light settings) to 26 s (550 k-points) on 4 vCPUs (Intel Xeon), summing to 91 s.", "Our DFT code, r²SCAN relaxation (10 atoms, 252 k-points, 4 steps): 28 s on 4 vCPUs (Intel Xeon).", "Our DFT code, r²SCAN single point with band energies (10 atoms, 288 k-points, bands at 168 k-points): 13 s on 16 vCPUs (Intel Xeon).", "Our DFT code, r²SCAN single point with density of states (10 atoms, 162 k-points, 1,296-point k-mesh for the density of states): 28 s on 4 vCPUs (Intel Xeon).", "Our DFT code, r²SCAN+SOC single point with density of states (10 atoms, 162 k-points, 1,296-point k-mesh for the density of states): 17 s on 16 vCPUs (AMD EPYC).", "Together these used 19 vCPU-minutes."]}}